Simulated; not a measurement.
{"formula": "YMg4Ga2", "space_group": "Cmmm", "property": "orbital make-up of the electronic states", "method": {"name": "r²SCAN, with Löwdin's projections of the states", "program": "our DFT code", "known_error": "In our tests on 61 crystals, our DFT code and VASP agreed within 0.05 eV on a centre and 1 point on a share nine times in ten, but another choice of orbitals often changes a share by 10 to 60% of itself, and typically moves a centre by 0.1 eV, or by 0.3 for an early metal's d and 0.7 for a metal's p."}, "notes": ["Our DFT code projects the states on free atoms' orbitals, made orthogonal by Löwdin's method, and our own script averages over energy, so counts and shares are approximate.", "A shell's centre is the mean energy of the middle 80% of its filled states, over all its element's atoms, and its marks are the means around their 10% and 90% points. Its count includes its share of the bonds, so a formally empty shell has one too.", "Energies are from the Fermi level, and states are counted down to −17 eV. A shell may have gaps between its marks, so its centre is a mean and needn't be a level. Weight in a distant band can pull a mark far out, and the centre too.", "Densities of states are of both spins, and are converged to about 5%, except beside narrow peaks and in dips. Those at the Fermi level are averaged over about 0.1 eV, so beside a steep edge they take in its tail.", "The rest of the states lies in shells that aren't named, such as most elements' outer s, or in no orbital, as between the atoms. Most metals' empty p shells aren't projected on, so their neighbours' counts and shares take in part of that weight.", "The d shell of Y is wide enough to take in part of the neighbours' states, so its weight in the filled states and at the Fermi level can be too high."], "values": {"filled_shells": {"Y 4d": {"electrons_per_atom": 2.1, "centre_eV": -1.82, "lower_mark_eV": -6.0, "upper_mark_eV": -0.3}, "Ga 4s": {"electrons_per_atom": 1.3, "centre_eV": -6.56, "lower_mark_eV": -8.4, "upper_mark_eV": -2.3}, "Ga 4p": {"electrons_per_atom": 3.1, "centre_eV": -2.38, "lower_mark_eV": -5.6, "upper_mark_eV": -0.6}}, "states_at_the_fermi_level_per_eV_per_atom": 0.37, "mean_states_per_eV_per_atom_in_ranges_from_the_fermi_level": {"−1.5 to 0 eV": 0.47, "−0.3 to 0 eV": 0.37, "0 to 0.3 eV": 0.36, "0 to 1.5 eV": 0.39}, "shares_at_the_fermi_level_percent": {"Y 4d": 31, "Ga 4p": 30, "Ga 4s": 4, "the rest": 35}, "states_at_the_fermi_level_per_eV_per_atom_of_its_element": {"Y 4d": 0.81, "Ga 4s": 0.051, "Ga 4p": 0.39}}, "structure": {"cell": {"a": 4.315, "b": 16.396, "c": 4.271}, "sites": [["Y", "2a", 0, 0, 0], ["Mg", "4i", 0, 0.3218, 0], ["Mg", "4j", 0, 0.1758, 0.5], ["Ga", "4j", 0, 0.4268, 0.5]], "relaxed_in": "r²SCAN", "starting_structure": "a calculated one from the Alexandria database"}, "ground_state": {"method": "r²SCAN", "program": "our DFT code", "energy_above_hull_meV_per_atom": 28, "magnetic_order": "none"}, "notes_on_the_results": {"notes": ["Within 1.5 eV of the Fermi level the density of states, per eV and atom and averaged over about 0.1 eV, is highest (0.58) at −0.90 eV. Within 1.5 eV of the Fermi level it is lowest (0.27) at +0.75 eV."]}, "run_times": {"this_property": ["Our DFT code, r²SCAN single point with density of states (7 atoms, 648 k-points, 3,840-point k-mesh for the density of states): 24 s on 16 vCPUs (AMD EPYC)."]}}